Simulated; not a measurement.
{"formula": "Zr2PtZn16", "space_group": "R3m", "property": "relaxed structure and formation energy", "method": {"name": "r²SCAN", "program": "dft", "known_error": "On alloys and other crystals with few anions or none in our tests, it missed measured formation enthalpies by 0.05 eV per atom and volumes by 1.5% on average. Its competing phases and elements may have used any of our builds. Put on one zero, their energies agreed within 0.13 meV per atom in nine of ten, but about one magnetic run in fifty ended in another state."}, "notes": ["A learned potential took the relaxation's first steps, and DFT finished it. No distortion of lower symmetry was looked for, except any that an order of spins or orbitals brings, so the crystal may be unstable against one.", "The values with spin–orbit coupling rest on a further run, with no atom moved. All the others leave it out.", "The hull is built from a list of measured and predicted phases of these elements, in the same method. Most of those were relaxed by a learned potential and then loosely by DFT, which in a few left the potential's cell as it was.", "In our tests the cohesive energies of 22 transition metals missed by 0.4 eV per atom on average, and a compound carries its elements' errors in proportion.", "The states at the Fermi level are averaged over about 0.1 eV.", "A label such as Zr1 counts that element's sites, in the structure's order.", "The formation energy is relative to ω-Zr (lower in r²SCAN than its usual form), fcc Pt and hcp Zn.", "Our list of phases has no other structure of this formula, so none was compared."], "values": {"formation_energy_eV_per_atom": -0.26, "energy_above_hull_meV_per_atom": 10, "cohesive_energy_eV_per_atom": 2.4, "band_gap_eV": 0.0, "states_at_fermi_level_per_eV_per_atom": 0.29, "unenhanced_sommerfeld_coefficient_mJ_per_K2_per_mol_of_atoms": 0.68, "density_g_per_cm3": 8.46, "volume_Å3_per_atom": 14.71, "magnetic_order": "none", "formation_energy_with_spin_orbit_eV_per_atom": -0.258, "band_gap_with_spin_orbit_eV": 0.0, "states_at_fermi_level_with_spin_orbit_per_eV_per_atom": 0.28, "dimensions_of_bonding": 3, "is_polar": true, "nearest_neighbours_Å": {"Zn–Zn": 2.46, "Pt–Zn": 2.63, "Zr–Pt": 2.96, "Zr–Zn": 2.97}, "neighbours": {"Zr1": "19 Zn at 2.97 to 3.33 Å", "Zr2": "1 Pt at 2.96 Å and 18 Zn at 3.07 to 3.39 Å", "Pt": "13 Zn at 2.63 to 2.89 Å and 1 Zr at 2.96 Å", "Zn1": "1 Pt at 2.63 Å, 12 Zn (3 at 2.64, 3 at 2.81 and 6 at 2.91 Å) and 1 Zr at 2.97 Å", "Zn2": "8 Zn at 2.46 to 2.68 Å, 1 Pt at 2.77 Å and 3 Zr (1 at 3.10, 1 at 3.21 and 1 at 3.39 Å)", "Zn3": "9 Zn at 2.50 to 2.64 Å, 1 Pt at 2.65 Å and 2 Zr at 3.29 and 3.31 Å [icosahedron]", "Zn4": "9 Zn at 2.46 to 2.81 Å and 3 Zr (1 at 3.08, 1 at 3.27 and 1 at 3.33 Å) [distorted icosahedron]", "Zn5": "9 Zn at 2.50 to 2.91 Å, 1 Pt at 2.89 Å and 2 Zr at 3.07 Å"}, "lowest_mixture_of_other_formulas": [{"formula": "Zr5Zn39", "space_group": "C2/m", "share_of_atoms": 0.734, "formation_energy_eV_per_atom": -0.203, "structure_is_from": "the Materials Project"}, {"formula": "Pt2Zn11", "space_group": "I-43m", "share_of_atoms": 0.2, "formation_energy_eV_per_atom": -0.306, "structure_is_by_analogy": true}, {"formula": "ZrPtZn", "space_group": "Cmcm", "share_of_atoms": 0.066, "formation_energy_eV_per_atom": -0.914, "structure_is_from": "Alexandria"}], "energy_above_that_mixture_meV_per_atom": 10}, "structure": {"cell": {"a": 8.703, "c": 12.784}, "sites": [["Zr", "3a", 0, 0, 0.0022], ["Zr", "3a", 0, 0, 0.3333], ["Pt", "3a", 0, 0, 0.5646], ["Zn", "3a", 0, 0, 0.7701], ["Zn", "9b", 0.1627, 0.8373, 0.15], ["Zn", "9b", 0.1669, 0.8331, 0.4998], ["Zn", "9b", 0.1738, 0.8262, 0.8494], ["Zn", "18c", 0.0363, 0.3691, 0.3321]], "relaxed_in": "r²SCAN", "before_relaxation": {"source": "a calculated one from the Alexandria database", "space_group": "R3m", "cell": {"a": 8.808, "c": 12.978}, "sites": [["Zr", "3a", 0, 0, 0], ["Zr", "3a", 0, 0, 0.3339], ["Pt", "3a", 0, 0, 0.5633], ["Zn", "3a", 0, 0, 0.7688], ["Zn", "9b", 0.1633, 0.8367, 0.1475], ["Zn", "9b", 0.1672, 0.8328, 0.4989], ["Zn", "9b", 0.1753, 0.8247, 0.8495], ["Zn", "18c", 0.0359, 0.3686, 0.3311]]}}, "notes_on_the_results": {"notes": ["No lower state came from starting with parallel or opposed spins."]}, "run_times": {"relaxation_and_ground_state": ["The learned potential PET-MAD, first guess at the structure, which DFT may not use (19 atoms): 11 s on 4 vCPUs (Intel Xeon).", "r²SCAN single point, 7 runs (19 atoms): from 24 s (128 k-points, light settings) to 48 s (112 k-points, spin-polarised, light settings) on 4 vCPUs (Intel Xeon), summing to 4.1 min.", "r²SCAN single point, 5 runs: from 12 s (19 atoms, 400 k-points) to 72 s (38 atoms, 56 k-points, spin-polarised, light settings) on 16 vCPUs, summing to 4.0 min.", "r²SCAN relaxation (19 atoms, 175 k-points, 5 steps): 17 s on 16 vCPUs (AMD EPYC).", "r²SCAN single point with band energies (19 atoms, 175 k-points, bands at 98 k-points): 47 s on 16 vCPUs (Intel Xeon).", "r²SCAN single point with density of states (19 atoms, 80 k-points, 640-point k-mesh for the density of states): 20 s on 16 vCPUs (Intel Xeon).", "r²SCAN+SOC single point with density of states (19 atoms, 80 k-points, 640-point k-mesh for the density of states): 2.2 min on 16 vCPUs (Intel Xeon).", "Together these used 2.3 vCPU-hours."]}}